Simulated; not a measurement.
{"formula": "CdGeAs2", "space_group": "I-42d", "property": "Seebeck coefficient against doping and temperature", "of": {"carriers": "electrons"}, "method": {"name": "Boltzmann equation at a constant relaxation time, on r²SCAN's bands with spin–orbit coupling and without rVV10", "program": "The DFT code and BoltzTraP2 26.3.1", "known_error": "In our tests on six undoped semimetals at 300 K, it had the wrong sign in four, and missed the measured coefficients by 9 to 177 μV/K. In our tests on 18 doped crystals with gaps under 1 eV in r²SCAN, it missed 76 measured coefficients by 24 μV/K in the median, and nine in ten by under 100."}, "notes": ["BoltzTraP2 interpolated the bands from 134 k-points that symmetry leaves distinct, and misses further points near the edges by about 2 meV.", "The undoped values hang on the gap, and the coefficient above all on the assumption that electrons and holes have the same relaxation time. At 300 K they hold only for a perfect crystal, since a real one's defects can outnumber so few carriers.", "Each mass is that of one parabolic band with as many electrons and the same conductivity or Seebeck coefficient. Those are of the electrons alone, and count the undoped crystal's own among them.", "The values without an axis are for grains of all orientations side by side.", "While one sign of carrier conducts, the coefficient depends on how the relaxation time changes with energy, and not on its length. The second set of values has scattering in proportion to the density of states, which in doped crystals missed measurements by more, nearly always falling short, and sometimes had the wrong sign.", "Doping only moves the Fermi level in the static crystal's bands, which is crude at 10²¹ per cm³. Phonon drag and polarons are left out, and whether the crystal can be so doped or so heated isn't calculated."], "caution": "Some of these results are doubtful; see the notes after them.", "structure": {"cell": {"a": 5.956, "c": 11.243}, "sites": [["Cd", "4a", 0, 0, 0], ["Ge", "4b", 0, 0, 0.5], ["As", "8d", 0.2784, 0.25, 0.125]], "relaxed_in": "r²SCAN+rVV10", "starting_structure": "a calculated one from the Materials Project"}, "values": {"net_doping_per_cm3": [1e+18, 1e+19, 1e+20, 1e+21], "seebeck_coefficient_microvolt_per_K": {"300 K": [-84, -33, null, null], "600 K": [-132, -67, null, null], "900 K": [-102, -102, null, null]}, "seebeck_coefficient_with_scattering_by_density_of_states_microvolt_per_K": {"300 K": [-23, 1, null, null], "600 K": [-64, 0, null, null], "900 K": [-63, -10, null, null]}, "seebeck_coefficient_by_axis_microvolt_per_K": {"a": {"300 K": [-88, -35, null, null], "600 K": [-138, -70, null, null], "900 K": [-104, -107, null, null]}, "c": {"300 K": [-79, -31, null, null], "600 K": [-125, -63, null, null], "900 K": [-100, -95, null, null]}}, "conductivity_over_relaxation_time_1e18_per_ohm_m_s": {"300 K": [0.7, 3.6, null, null], "600 K": [0.71, 3.4, null, null], "900 K": [1.2, 3.2, null, null]}, "conductivity_over_relaxation_time_by_axis_1e18_per_ohm_m_s": {"a": {"300 K": [0.58, 3.2, null, null], "600 K": [0.6, 3.1, null, null], "900 K": [1.1, 2.9, null, null]}, "c": {"300 K": [0.94, 4.2, null, null], "600 K": [0.92, 4.0, null, null], "900 K": [1.5, 3.8, null, null]}}, "undoped_seebeck_coefficient_microvolt_per_K": {"300 K": -172, "600 K": -110, "900 K": -85}, "undoped_seebeck_coefficient_with_scattering_by_density_of_states_microvolt_per_K": {"300 K": -223, "600 K": -109, "900 K": -74}, "undoped_seebeck_coefficient_by_axis_microvolt_per_K": {"a": {"300 K": -202, "600 K": -112, "900 K": -85}, "c": {"300 K": -140, "600 K": -107, "900 K": -85}}, "undoped_conductivity_over_relaxation_time_1e18_per_ohm_m_s": {"300 K": 0.044, "600 K": 0.41, "900 K": 1.1}, "undoped_conductivity_over_relaxation_time_by_axis_1e18_per_ohm_m_s": {"a": {"300 K": 0.034, "600 K": 0.34, "900 K": 0.97}, "c": {"300 K": 0.063, "600 K": 0.54, "900 K": 1.4}}, "undoped_carriers_of_each_sign_per_cm3": {"300 K": 3.7e+16, "600 K": 5.5e+17, "900 K": 2.1e+18}, "fermi_level_above_the_conduction_band_bottom_eV": {"300 K": [0.12, 0.35, null, null], "600 K": [0.1, 0.33, null, null], "900 K": [0.13, 0.31, null, null]}, "conductivity_mass_in_electron_masses": {"300 K": [0.04, 0.079, null, null], "600 K": [0.048, 0.083, null, null], "900 K": [0.065, 0.09, null, null]}, "seebeck_mass_in_electron_masses": {"300 K": [0.03, 0.051, null, null], "600 K": [0.034, 0.054, null, null], "900 K": [0.044, 0.06, null, null]}, "highest_power_factor_over_relaxation_time_1e10_W_per_m_K2_s": {"300 K": 0.52, "600 K": 1.6, "900 K": 5.1}, "doping_at_that_power_factor_per_cm3": {"300 K": 3e+17, "600 K": 3e+19, "900 K": 3e+19}, "seebeck_coefficient_at_that_power_factor_microvolt_per_K": {"300 K": -135, "600 K": -50, "900 K": -86}, "with_a_coefficient_of_at_least_100_microvolt_per_K": {"highest_power_factor_over_relaxation_time_1e10_W_per_m_K2_s": {"600 K": 1.6, "900 K": 3.4}, "doping_at_that_power_factor_per_cm3": {"600 K": 3e+18, "900 K": 1e+19}, "seebeck_coefficient_at_that_power_factor_microvolt_per_K": {"600 K": -100, "900 K": -101}}, "gap_of_these_bands_eV": 0.13}, "ground_state": {"method": "r²SCAN+rVV10", "program": "dft", "energy_above_hull_meV_per_atom": 0, "magnetic_order": "none"}, "notes_on_the_results": {"notes": ["The undoped crystal's own electrons and holes change the coefficient by 10 μV/K or more up to 10¹⁸ per cm³ at 600 K and up to 10¹⁸ at 900 K, and the second set's often at heavier doping and lower temperature too. Those values hang on the gap, and on giving electrons and holes the same relaxation time. r²SCAN usually makes a gap too narrow. HSE06 gives these bands a gap of 0.52 eV.", "The bands have a gap of 0.13 eV, against a gap of 0.18 eV without spin–orbit coupling. A narrow gap or an overlap can change much with the method, and these results with it.", "Within 0.3 eV of their bottom, the conduction bands have minima at Γ (one valley).", "A null Seebeck coefficient at one doping is where the Fermi level would lie over 0.5 eV beyond the gap, which wasn't calculated.", "The highest power factor is sought among the dopings of 10¹⁷ to 10²¹ per cm³ that give the coefficient the carriers' own sign, and leave the Fermi level within 0.5 eV of the gap. At 600 and 900 K it is still rising at one of those limits. At 600 and 900 K its coefficient is under 100 μV/K in size, so the carriers' own conduction of heat would leave a poor thermoelectric.", "The remaining notes are on the crystal's structure and ground state.", "In r²SCAN+rVV10, a gap as narrow as this crystal's is often half the real one, or less."]}, "run_times": {"this_property": ["r²SCAN single point, 2 runs (8 atoms): 9 s (75 k-points) and 12 s (200 k-points) on 4 vCPUs (AMD EPYC).", "r²SCAN single point with band energies, 3 runs (8 atoms, 147 k-points): from 10 s (bands at 3 k-points) to 40 s (bands at 70 k-points) on 4 vCPUs, summing to 61 s.", "r²SCAN+SOC single point with band energies, 4 runs (8 atoms, 5×5×5 k-mesh): from 19 s (bands at 16 k-points) to 70 s (bands at 51 k-points) on 16 vCPUs, summing to 2.7 min.", "BoltzTraP2, band interpolation and Boltzmann transport (8 atoms, 10 bands, 134 irreducible k-points): 8 s on 4 vCPUs (AMD EPYC).", "BoltzTraP2, band interpolation and search for valleys (8 atoms, 10 bands, 134 irreducible k-points): 7 s on 4 vCPUs (AMD EPYC).", "Together these used 50 vCPU-minutes."]}}